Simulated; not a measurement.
{"formula": "PbAl2I2Br6", "space_group": "C2/m", "property": "spin–orbit splittings at the band edges", "method": {"name": "r²SCAN with spin–orbit coupling", "program": "dft", "known_error": "In our tests on 11 semiconductors with no atom heavier than tellurium, r²SCAN's split-off energies were typically 5% under the measured ones (in Carrier and Wei, arXiv:cond-mat/0403409), while its gaps are usually too narrow, and its spin splittings have had only one test against measurement (Sakano et al., arXiv:1205.3005)."}, "notes": ["The bands, and so the gap, were made self-consistent with spin–orbit coupling, with no atom moved.", "The crystal has an inversion, which with time reversal keeps every level twofold, so no band's spins are split.", "Coordinates of k are in the reciprocal axes of the conventional cell.", "The remaining notes are on the crystal's structure and ground state.", "Without spin–orbit coupling, the gap in r²SCAN+rVV10 of a halide of Tl or Pb is typically about 10% too narrow.", "With spin–orbit coupling a gap in r²SCAN+rVV10 is usually too narrow, so it needn't be nearer the real one than the gap without."], "caution": "Some of these results are doubtful; see the notes after them.", "structure": {"cell": {"a": 13.614, "b": 8.809, "c": 6.641, "beta": 96.98}, "sites": [["Pb", "2a", 0, 0, 0], ["Al", "4i", 0.1957, 0, 0.6346], ["I", "4i", 0.3736, 0, 0.7815], ["Br", "4i", 0.1918, 0, 0.2822], ["Br", "8j", 0.1072, 0.209, 0.7326]], "relaxed_in": "r²SCAN+rVV10", "starting_structure": "a calculated one, made by putting other elements into a structure from the Materials Project or the Crystallography Open Database and relaxing it with the learned potential PET-OMat"}, "values": {"r²SCAN_gap_without_the_coupling_eV": 3.39, "r²SCAN_gap_with_the_coupling_eV": 2.58, "valence_top_at": "near k = (0.04, 0, −0.06)", "conduction_bottom_at": "zone-boundary point k = (0, 0, 0.5)", "valence_spin_splitting_meV": 0, "valence_spin_splitting_coefficient_α_eV_Å": 0, "conduction_spin_splitting_meV": 0, "conduction_spin_splitting_coefficient_α_eV_Å": 0}, "ground_state": {"method": "r²SCAN+rVV10", "program": "dft", "energy_above_hull_meV_per_atom": 30, "magnetic_order": "none"}, "notes_on_the_results": {"notes": ["Without the coupling, the valence edge at Γ has three levels within 143 meV. With it, the second pair of levels there lies 110 meV lower than the first, and the third 472 meV lower. The closest fit to one threefold level has a split-off energy of 403 meV. That doesn't count as a value, since without the coupling another level lies only 3.1 meV beyond them, and may be among those pairs.", "Without the coupling, the conduction edge at the zone-boundary point k = (0, 0, 0.5) has three levels within 967 meV. With it, the second pair of levels there lies 1.26 eV higher than the first, and the third 1.75 eV higher. The closest fit to one threefold level has a split-off energy of 1.32 eV. That doesn't count as a value, since levels so far apart may be unrelated, and fit by chance."]}, "run_times": {"this_property": ["r²SCAN single point, 2 runs (11 atoms): 8 s (24 k-points) and 23 s (105 k-points) on 4 vCPUs (Intel Xeon).", "r²SCAN single point with band energies (11 atoms, 24 k-points, bands at 79 k-points): 19 s on 16 vCPUs (Intel Xeon).", "r²SCAN single point with band energies, 2 runs (11 atoms, 24 k-points): 18 s (bands at 22 k-points) and 19 s (bands at 15 k-points) on 4 vCPUs (Intel Xeon).", "r²SCAN+SOC single point with band energies (11 atoms, 24 k-points, with a search for the band edges over many further k-points): 21 s on 16 vCPUs (Intel Xeon).", "Together these used 15 vCPU-minutes."]}}